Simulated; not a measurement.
{"formula": "La2ScCrSe6", "space_group": "P2_1/c", "property": "electronic permittivity and Born charges", "method": {"name": "HSE06 perturbation theory, with the ions held, on the structure from r²SCAN, in its magnetic order", "program": "dft", "known_error": "In our tests of HSE06 on 15 magnetic insulators, beside four in which it gave no value or didn't finish, the electronic permittivity was typically 6% from the measured one, and no crystal's mean error was much over 10%, except in two compounds of Eu, whose values were 20 and 51% too high."}, "notes": ["The indices and the reflectance, at normal incidence, hold well below the gap and above the vibrations, and the polarisability is by Clausius and Mossotti's relation. A single permittivity is a mean over directions, and the single index and the reflectance follow from the mean electronic permittivity. The principal indices are listed lowest first, and the birefringence is their spread.", "Tensors have x along a and y in the plane of a and b, and a Born tensor is that of the atom at its site's listed position, with a row for each direction of the field. An element's sites are numbered in the structure's order.", "The structure's stability wasn't tested in HSE06.", "The remaining notes are on the crystal's structure and ground state.", "r²SCAN can choose the wrong magnetic order, or give one to a crystal that really has none."], "caution": "Some of these results are doubtful; see the notes after them.", "structure": {"cell": {"a": 6.739, "b": 7.424, "c": 11.892, "beta": 123.77}, "sites": [["La", "4e", 0.2909, 0.101, 0.752], ["Sc", "2a", 0, 0, 0], ["Cr", "2d", 0.5, 0, 0.5], ["Se", "4e", 0.1439, 0.0222, 0.2574], ["Se", "4e", 0.2372, 0.6822, 0.0527], ["Se", "4e", 0.3813, 0.1946, 0.0535]], "relaxed_in": "r²SCAN", "starting_structure": "a calculated one from the Alexandria database"}, "values": {"electronic_permittivity": 8.83, "refractive_index": 2.97, "principal_refractive_indices": [2.911, 2.971, 3.03], "birefringence": 0.12, "reflectance_below_the_gap": 0.246, "electronic_polarisability_Å3_per_formula_unit": 42.7, "electronic_permittivity_tensor": [[8.47, 0, 0.02], [0, 9.18, 0], [0.02, 0, 8.83]], "born_charges_e": [{"site": "La", "mean": 4.18, "tensor": [[4.19, -0.25, -0.1], [-0.2, 4.3, 0.1], [-0.03, 0.17, 4.05]]}, {"site": "Sc", "mean": 4.58, "tensor": [[4.03, -0.82, 0.78], [0.47, 5.06, 0.17], [-0.59, 0.12, 4.66]]}, {"site": "Cr", "mean": 2.95, "tensor": [[2.55, -0.36, -0.1], [0.07, 3.33, 0.03], [0.34, 0.14, 2.96]]}, {"site": "Se1", "mean": -2.65, "tensor": [[-2.42, -0.36, -0.17], [-0.63, -1.92, -0.01], [0.05, -0.08, -3.62]]}, {"site": "Se2", "mean": -2.63, "tensor": [[-2.55, 0.71, -0.36], [0.73, -3.25, 0.2], [-0.25, 0.23, -2.08]]}, {"site": "Se3", "mean": -2.67, "tensor": [[-2.52, -0.61, 0.29], [-0.82, -3.32, 0.2], [0.35, 0.11, -2.16]]}]}, "ground_state": {"method": "r²SCAN", "program": "dft", "energy_above_hull_meV_per_atom": 21, "magnetic_order": "ferromagnetic"}, "notes_on_the_results": {"notes": ["Those differ slightly, which adds to the error of any difference between the runs, and can by itself fail a check.", "The field's first k-mesh was too coarse, so HSE06's response is from a finer one.", "Where the gap without exact exchange is narrow or closed, as it is here, HSE06's electronic permittivity can be far off.", "The remaining notes are on the crystal's structure and ground state.", "Without a U, the gap in r²SCAN of a compound with moments on an open d shell can be several times too narrow."]}, "run_times": {"this_property": ["HSE06 single point (20 atoms, 24 k-points, spin-polarised): 2.3 min on 16 vCPUs (Intel Xeon).", "HSE06 DFPT permittivity and Born charges with their ground state (20 atoms, 24 k-points, spin-polarised): 48 min on 32 vCPUs (AMD EPYC).", "PBEsol+U single point, 12 runs (20 atoms, spin-polarised): from 20 s (12 k-points, light settings) to 71 s (24 k-points) on 4 vCPUs (Intel Xeon), summing to 8.5 min.", "PBEsol+U single point (20 atoms, 90 k-points, spin-polarised): 29 s on 16 vCPUs (Intel Xeon).", "PBEsol+U search for the lowest filling of the orbitals, 2 runs (20 atoms, 6 k-points, spin-polarised, light settings): 28 to 33 s each on 4 vCPUs (Intel Xeon).", "PBEsol+U single point with band energies, 2 runs (20 atoms, 90 k-points, spin-polarised): 68 s (bands at 5 k-points) and 2.2 min (bands at 98 k-points) on 16 vCPUs (Intel Xeon).", "HSE06 DFPT permittivity and Born charges with their ground state (20 atoms, 80 k-points, further k-points of its own for the field's response, spin-polarised): 3.1 h on 32 vCPUs (Intel Xeon).", "Together these used 127 vCPU-hours."]}}